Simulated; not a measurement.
{"fragment": "Cu(CF3C(O)CC(CF3)O)(cod)", "formula": "CuC13H12O2F6", "abbreviations": {"cod": "1,5-cyclooctadiene, C8H12"}, "face": "θ-CuAl₂(101)", "about": "Part of a network of reactions for the thermal atomic layer deposition of CuAl2 on itself. The slab was cut from the crystal at rev-vdW-DF2's lattice (a = 6.044, c = 4.870 Å), and is 6.3 Å thick, with its lowest 42% of atoms held and Al and Cu outermost. In rev-vdW-DF2 its surface energy is 20% above that of the lowest face that was tried, (001), at chemical potentials midway between those of the film's equilibria with its two neighbouring solids. In rev-vdW-DF2's tests of this slab with Cl, CO and an adatom, a finer k-mesh than the energies' moved an energy of adsorption by up to 0.03 eV (2.5%), a wider cell (where the site was the same) by 0.01 eV (1.1%), and more held layers by 0.11 eV (10.4%), where the percentages are of those energies' mean size. By rev-vdW-DF2's static energies this ending would take up more Al even at the film's Al-poor limit, so a lone fragment here binds to a face that would probably be partly covered. The film is taken to be this form of the crystal, though it may grow in another, or be amorphous.", "method": "Plane-wave PAW DFT. rev-vdW-DF2 made the structures and vibrations, from starts that learned potentials proposed, and r²SCAN+rVV10, optB88-vdW and RPBE are single points on those structures. optB88-vdW is close kin to rev-vdW-DF2, so their agreement shows little, and RPBE has no dispersion, so it binds large fragments too weakly. A star marks what is adsorbed. Each fragment is alone in its cell on a clean face, where a film that grows is crowded and rough. Energies are electronic, with no zero-point energy unless they say so. The slab is Al64Cu32, with its lowest 40 atoms held, in a cell of 1.88 nm² by 25 Å, with a dipole correction. Its k-mesh is 2×2 shifted for structures and 2×2 shifted for energies, which are extrapolated from a Gaussian smearing of 0.2 eV. Each energy had a search for lower electronic states. rev-vdW-DF2's also tested for a magnet, and the other methods have spin only where it found one. Free molecules and solids were relaxed in rev-vdW-DF2 too, in cells and meshes of their own, and each method has one cutoff for them and the slab. Atoms count as bonded within 1.22 times the sum of their covalent radii plus 0.1 Å, and hollows of different stacking aren't told apart. Wavenumbers are with the slab held still, so by the reduced mass the stretch of a bond to one of its atoms is too low, by up to about half where that atom is much the lighter.", "search": "The learned potential PET-MAD relaxed 112 starts, which were made by docking it at random sites. It then tried 96 changes to the lowest. Another learned potential relaxed 144 more starts. DFT relaxed 5 of the proposed structures. Its state came from none of those searches' starts, but from a second search or a saddle's descent.", "known_errors": ["Against 9 binding energies of H, O and small molecules on Ru, Rh and Ir, derived from measurements, the mean absolute error was 0.33 eV (29% of the mean size) in rev-vdW-DF2, 0.49 (43%) in r²SCAN+rVV10, 0.33 (29%) in optB88-vdW and 0.29 (25%) in RPBE. In rev-vdW-DF2, all of them were too strong. RPBE's error is mostly that of NH₃ and two alkanes, which it binds too weakly or not at all. In rev-vdW-DF2, 7 differences between them of over 0.2 eV (0.61 on average) were 25% off, and 100% had the right sign. So rev-vdW-DF2 missed our pass mark (0.2 eV and 25%, with differences under 50% off and 85% right in sign). Trends between faces are barely tested. No measured case had a halogen, a precursor or a large ligand, or was on Mo or a compound.", "In all 26 whole reactions that were checked against tabulated enthalpies (of metal halides, carbonyls and RuO₄), all four methods put the way from the gaseous precursor to the film too far uphill, by a mean 1.6 to 1.9 eV a molecule (47% to 57% of the mean size). Their spread doesn't show this error, and how it's shared among the steps is unknown.", "A random 75 early fragments were searched again, about three times as hard and from another seed. In rev-vdW-DF2 that found a state over 0.1 eV lower (3% of a mean formation energy) in 6 of them, by at most 0.8 eV. The larger ones among them had had about 50 to 65 starts on PET-MAD, where later ones have 112."], "first_starts_that_became_something_else_on_PET-MAD": {"Cu(cod)* + CF3C(O)CC(CF3)O*": 23, "Cu(CF2C(O)CC(CF3)O)(cod)* + F*": 10, "Cu(CF3C(O)CC(CF3)O)* + cod*": 7, "Cu(CF3C(O)CC(CF)O)(cod)* + 2 F*": 4, "others": 9}, "formation_energy_eV": {"reaction": "Cu(solid) + 13 CH4(g) + 2 H2O(g) + 6 HF(g) → Cu(CF3C(O)CC(CF3)O)(cod)* + 25 H2(g)", "rev-vdW-DF2": 16.52, "r²SCAN+rVV10": 18.13, "optB88-vdW": 15.88, "RPBE": 21.57, "range": "5.69 eV, 32% of their mean size (2.25 eV without RPBE)", "signs": "agree"}, "in_rev-vdW-DF2": {"bonded": "Cu to 4 Al and 1 Cu; O to 1 Al (×2); C to 1 Al; C to 1 Cu", "bonds_to_the_slab_Å": {"Cu1–Al(s)": [2.51, 2.6, 2.65, 2.92], "Cu1–Cu(s)": [2.62], "O22–Al(s)": [1.78], "C24–Al(s)": [2.02], "C25–Cu(s)": [2.1], "O26–Al(s)": [1.78]}, "own_bonds_Å": {"C2–C4": 1.34, "C4–C6": 1.51, "C6–C9": 1.56, "Cu1–C12": 2.35, "C9–C12": 1.5, "Cu1–C14": 2.27, "C12–C14": 1.37, "C14–C16": 1.5, "C2–C19": 1.51, "C16–C19": 1.56, "O22–C23": 1.35, "C23–C24": 1.37, "C24–C25": 1.47, "Cu1–O26": 2.21, "C25–O26": 1.47, "C25–C27": 1.52, "C27–F28": 1.36, "C27–F29": 1.38, "C27–F30": 1.36, "C23–C31": 1.52, "C31–F32": 1.37, "C31–F33": 1.36, "C31–F34": 1.35}, "bader_charge_e": -2.86, "bader_charges_e": {"Cu1": -0.19, "C2": -0.03, "C4": -0.03, "C6": 0.04, "C9": 0.04, "C12": -0.09, "C14": -0.1, "C16": 0.05, "C19": 0.04, "O22": -1.34, "C23": 0.58, "C24": -0.61, "C25": 0.26, "O26": -1.26, "C27": 1.69, "F28": -0.62, "F29": -0.65, "F30": -0.65, "C31": 1.73, "F32": -0.62, "F33": -0.62, "F34": -0.63}, "work_function_eV": {"clean": 4.58, "with_it": 4.77}, "d_band_centre_of_the_bonded_atoms_when_clean_eV": -3.3, "largest_move_of_a_slab_atom_Å": 0.29, "poses_and_their_eV_above_it_on_the_structures_mesh": [["Cu to 4 Al and 1 Cu; O to 1 Al (×2); C to 1 Al; C to 1 Cu", 0.0], ["Cu to 2 Al and 1 Cu; C to 1 Al and 1 Cu; O to 1 Al", 0.15], ["Cu to 1 Al and 1 Cu; C to 1 Al and 1 Cu; O to 1 Al", 0.18], ["Cu to 1 Al and 1 Cu; C to 1 Al; O to 1 Al", 0.21]], "structure_Å": "Cu1 0.00 0.00 0.82; C2 -0.51 -0.50 5.99; H3 -0.73 -1.34 6.66; C4 -1.46 0.43 5.85; H5 -2.38 0.31 6.42; C6 -1.42 1.64 4.94; H7 -2.24 2.32 5.22; H8 -0.48 2.21 5.10; C9 -1.55 1.28 3.43; H10 -2.21 2.00 2.92; H11 -2.02 0.29 3.33; C12 -0.20 1.30 2.78; H13 0.11 2.27 2.36; C14 0.78 0.35 2.93; H15 1.80 0.65 2.67; C16 0.67 -0.90 3.75; H17 -0.30 -1.40 3.58; H18 1.46 -1.60 3.44; C19 0.81 -0.58 5.27; H20 1.37 0.37 5.39; H21 1.43 -1.36 5.74; O22 1.43 -4.38 1.43; C23 0.26 -3.98 1.97; C24 -0.64 -3.19 1.31; C25 -1.95 -2.56 1.50; O26 -1.83 -1.10 1.41; C27 -2.92 -2.81 2.63; F28 -2.60 -2.20 3.80; F29 -4.17 -2.32 2.32; F30 -3.08 -4.14 2.89; C31 0.14 -4.60 3.36; F32 -0.31 -5.89 3.27; F33 1.34 -4.64 3.99; F34 -0.71 -3.94 4.17; Al(s) 0.13 -0.29 -1.81; Al(s) -0.74 2.06 -0.58; Cu(s) 1.90 -1.39 -0.34; Al(s) 2.06 1.11 -0.09; Al(s) -2.73 -0.57 -0.04; Al(s) 2.36 -3.78 0.02; Al(s) -0.20 -2.80 -0.62; Cu(s) -2.88 -3.22 -0.26"}, "doubts": ["Some of these results are doubtful; see the notes after them."], "notes_on_the_results": {"doubts": ["In DFT 1 of its 5 starts didn't stay whole, and the lowest of those became Cu(cod)* + CF3C(O)CC(CF3)O*, so this minimum may be a high and short-lived one, whose energy is no guide to how strongly the face binds it."]}, "run_times": ["a search for a fragment's poses with the learned potential PET-MAD (130 atoms): 2,273 s on 16 vCPUs (AMD EPYC).", "relaxations with a learned potential, and not DFT (130 atoms): 39 s on one shared H100.", "rev-vdW-DF2 relaxation of a slab, 6 runs (96 to 130 atoms): 142 to 1,576 s each on 16 vCPUs (Intel Xeon).", "rev-vdW-DF2 single point on a slab, with a search for lower electronic states, 3 runs (96 to 130 atoms): 40 to 228 s each on 16 vCPUs (Intel Xeon).", "r²SCAN+rVV10 single point on a slab, with a search for lower electronic states, 2 runs (96 to 130 atoms): 136 to 173 s each on 16 vCPUs (AMD EPYC, Intel Xeon).", "optB88-vdW single point on a slab, with a search for lower electronic states, 2 runs (96 to 130 atoms): 31 to 105 s each on 16 vCPUs (AMD EPYC, Intel Xeon).", "RPBE single point on a slab, with a search for lower electronic states, 2 runs (96 to 130 atoms): 27 to 35 s each on 16 vCPUs (AMD EPYC).", "rev-vdW-DF2 force constants of an adsorbate by finite differences in the DFT code, 6 runs (130 atoms): 732 to 1,520 s each on 16 vCPUs (AMD EPYC, Intel Xeon)."]}